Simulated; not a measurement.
{"material": "amorphous As₁₄Se₈₆", "nominal_atomic_percent": {"As": 14.0, "Se": 86.0}, "how_its_cells_were_made": "A learned potential (a NEP) cooled 6 melts of about 100 atoms (starting temperature 1200 K) at 0.7 K/ps, under 0.3 GPa, and another, PET-MAD, annealed them. VASP, in r²SCAN+rVV10 without spin, then relaxed each glass's atoms and volume at 0 K. The melts were cooled under a load, which was chosen to bring six trial glasses near their measured densities. So fast a quench leaves more disorder than a real glass has, and the composition may really crystallise or unmix.", "cell": "Number 1 of 6. One cell's values scatter about the glass's.", "atoms_in_the_cell": {"As": 14, "Se": 86}, "structure": {"method": "A learned potential's quench, last relaxed in r²SCAN+rVV10 by our DFT code.", "cubic_cell_side_angstrom": 14.726, "positions_angstrom": {"As": [[2.65, 11.25, 13.18], [9.24, 5.81, 12.48], [6.44, 8.59, 10.05], [1.07, 9.89, 8.85], [9.01, 10.16, 11.24], [12.17, 14.61, 11.18], [10.56, 1.75, 9.02], [12.1, 13.31, 4.69], [6.37, 12.4, 2.43], [9.84, 12.6, 7.45], [0.54, 10.68, 2.01], [5.5, 1.63, 9.73], [11.33, 12.74, 14.14], [8.66, 6.17, 4.89]], "Se": [[9.15, 5.06, 0.07], [9.83, 6.88, 1.4], [12.82, 10.58, 2.14], [6.11, 10.77, 0.65], [6.32, 5.57, 5.04], [7.62, 11.76, 7.89], [0.55, 8.27, 1.87], [13.72, 13.9, 1.63], [2.79, 7.57, 2.16], [10.88, 4.06, 9.75], [11.62, 14.4, 2.58], [12.93, 4.88, 6.48], [8.36, 10.15, 0.71], [4.64, 8.8, 6.38], [3.19, 3.84, 6.71], [6.29, 7.43, 7.43], [8.4, 1.71, 7.89], [4.01, 12.96, 10.14], [5.82, 6.22, 10.5], [10.7, 3.95, 12.09], [8.78, 8.46, 5.63], [14.64, 9.92, 10.98], [9.9, 0.59, 10.99], [2.09, 13.82, 6.3], [3.37, 5.79, 7.94], [11.91, 7.6, 10.91], [4.04, 12.98, 2.7], [6.18, 5.95, 12.79], [13.72, 6.15, 11.32], [13.51, 13.01, 8.85], [8.93, 12.72, 13.7], [8.17, 14.33, 0.53], [6.45, 0.49, 11.6], [13.98, 2.52, 11.76], [4.29, 11.12, 8.6], [9.78, 12.66, 5.01], [11.94, 12.33, 11.88], [0.22, 7.79, 7.99], [5.87, 5.29, 2.73], [14.46, 5.27, 14.7], [3.83, 14.17, 0.64], [8.77, 8.59, 9.42], [2.1, 4.59, 4.73], [13.12, 11.26, 7.28], [10.8, 7.61, 12.95], [10.99, 10.49, 7.92], [1.94, 13.32, 14.29], [1.33, 3.73, 13.9], [12.56, 8.33, 5.22], [13.17, 6.17, 4.55], [4.72, 11.96, 12.1], [0.91, 1.25, 10.67], [4.05, 3.16, 10.97], [6.88, 11.05, 4.32], [11.88, 10.43, 0.0], [1.02, 13.36, 4.26], [6.95, 3.39, 1.86], [5.43, 0.83, 6.11], [6.74, 2.26, 13.16], [0.93, 11.92, 11.66], [10.82, 3.79, 6.38], [9.28, 5.41, 7.09], [3.84, 6.04, 13.52], [5.32, 9.23, 4.22], [7.97, 12.18, 10.16], [12.99, 0.95, 13.21], [7.19, 9.12, 12.38], [10.56, 8.9, 4.13], [11.95, 0.47, 6.23], [0.11, 1.22, 1.26], [4.42, 13.43, 6.35], [7.1, 3.3, 9.03], [5.69, 1.5, 2.46], [8.74, 1.62, 14.19], [3.26, 9.3, 9.65], [3.33, 4.28, 0.3], [13.91, 0.13, 7.43], [4.11, 7.99, 0.33], [1.61, 1.55, 3.02], [7.89, 8.06, 1.86], [0.41, 3.04, 4.48], [1.38, 6.12, 9.18], [0.63, 10.96, 4.38], [2.86, 1.39, 11.98], [6.87, 0.61, 4.3], [0.06, 7.05, 13.2]]}}, "density": {"method": "The volume that VASP's r²SCAN+rVV10 gave after the learned potential's quench.", "known_error": "It was about 4% under the measured density in 32 chalcogenide glasses and films.", "g_per_cm3": 4.08}, "thermal_conductivity": {"method": "Calculated by the harmonic theory of Allen and Feldman, in r²SCAN+rVV10 without spin, by our plane-wave PAW DFT code. That relaxed the cell's atoms again at its volume, to 0.003 eV/Å, and found its force constants by perturbation theory, at 300 eV and Γ. They were interpolated to 4×4×4 wavevectors, with the long-ranged forces of the Born charges. A mode's diffusivity sums its couplings to the others by the heat flux, and we gave that sum's delta function a Gaussian's standard deviation of 0.35 meV, which is four spacings of the lower half of the modes. The modes have Bose–Einstein statistics, and the structure is frozen at every temperature. Anharmonicity, the long free paths of sound waves, any electrons' heat and a film's interfaces are left out.", "known_error": "It usually reads low, and it failed its check on changes. For about 35 chalcogenide glasses and films at room temperature, it gave a median of about 0.75 of the measured value, and 0.6 to 1.15 for eight in ten. Most bulk selenides read about 0.7, as did Ge₂Sb₂Te₅, the best-measured film, while one laboratory's films and two Te-rich glasses mostly read high. It followed the changes among bulk Ge–Ga–Se glasses, but among like tellurides it did worse than assuming none. Other temperatures are unchecked, and many such glasses soften or crystallise below 600 K.", "at_300_k_w_per_m_k": 0.128, "along_x_y_and_z_at_300_k_w_per_m_k": [0.132, 0.126, 0.127], "by_temperature_w_per_m_k": {"100 K": 0.118, "150 K": 0.124, "200 K": 0.126, "250 K": 0.128, "300 K": 0.128, "400 K": 0.129, "500 K": 0.129, "600 K": 0.13}}, "dielectric_response": {"method": "Perturbation theory in r²SCAN+rVV10 by our DFT code, on one shifted k-point, with the ions' part from the harmonic modes at Γ. One soft mode can dominate that part in a cell.", "known_error": "These weren't checked against measurements, and defect levels in a quenched cell's gap can inflate them. In 99 chalcogenide cells the electronic constant was a median 6% above that of a method in VASP, and the static one 9%.", "electronic_dielectric_constant": 7.2, "static_dielectric_constant": 9.67, "mean_born_charges_e": {"As": 1.55, "Se": -0.25}}, "run_times": ["r²SCAN+rVV10 relaxation, perturbation theory with a field and Allen–Feldman sums in our DFT code (100 atoms): 1,378 s on 16 vCPUs (AMD EPYC)."]}